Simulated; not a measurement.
{"formula": "UNi2SiC", "space_group": "Cmcm", "property": "electric field gradients and quadrupole couplings", "method": {"name": "r²SCAN", "program": "our DFT code", "known_error": "In our tests on 74 crystals, none a known magnet or with a U, 83 quadrupole couplings lay typically 10% from the measured ones, but small ones can be far off, and in four salts with nearly degenerate d orbitals Fe's Mössbauer splittings were mostly 1.6 to 3 times too large."}, "notes": ["The gradients are for atoms at rest. Vzz is the tensor's principal value of largest size. A coupling is the size of eQVzz/h, for the isotope's tabulated quadrupole moment Q (Stone, IAEA, INDC(NDS)-0833, 2021).", "Spin–orbit coupling is left out, which can move the gradients at and beside U. In our tests it moved some heavy elements' by next to nothing, and Bi's in Bi₂Se₃ by over half.", "The gradient at Ni is less sure than the known error says. In our repeats of gradients over 0.3 × 10²¹ V/m² that passed our other checks, our DFT code's and VASP's sizes differed by over a quarter at 17 of 48 sites of Ni and 12 of 44 of Ir, against 4% of all others.", "The gradients are those of the magnetic state, whose order, uneven filling of the orbitals or slight distortion can give a site a gradient or an asymmetry that the structure's symmetry forbids. Where it makes a site's atoms differ, the largest is given. An NQR line leaves out the hyperfine field of that order, which would split it.", "The remaining notes are on the crystal's structure and ground state.", "A partly filled 5f shell has several states in r²SCAN, and a calculation can end in one that is up to 0.1 eV per atom above the lowest, with another gap and another ranking of the magnetic orders. In our tests, r²SCAN's volumes for metals with moments on uranium ran from 4% too small to 7% too large. In our tests against measurement, r²SCAN bound uranium's carbides too weakly, by 0.05 to 0.3 eV per atom, and most where they have least carbon.", "DFT can miss strong correlation in the 5f bands of uranium, so the real states at the Fermi level may be quite different.", "r²SCAN can give a metal moments that are too large, or that the real one lacks, and can choose the wrong order."], "caution": "Some of these results are doubtful; see the notes after them.", "structure": {"cell": {"a": 3.548, "b": 11.004, "c": 6.709}, "sites": [["U", "4c", 0, 0.467, 0.25], ["Ni", "8f", 0, 0.1721, 0.0564], ["Si", "4c", 0, 0.7351, 0.25], ["C", "4a", 0, 0, 0]], "relaxed_in": "r²SCAN", "starting_structure": "a guess, made by putting other elements into another crystal's structure, and relaxing or resizing it with learned potentials"}, "values": {"sites": {"U": {"Vzz_1e21_V_per_m2": null}, "Ni": {"Vzz_1e21_V_per_m2": -2.63, "asymmetry": 0.02, "Vzz_axis": "towards a neighbouring C", "isotope": "61Ni", "quadrupole_coupling_size_MHz": 10.3, "highest_NQR_line_MHz": 5.16}, "Si": {"Vzz_1e21_V_per_m2": 1.64, "asymmetry": 0.72}, "C": {"Vzz_1e21_V_per_m2": -0.93, "asymmetry": 0.9}}}, "ground_state": {"method": "r²SCAN", "program": "our DFT code", "energy_above_hull_meV_per_atom": 3, "magnetic_order": "antiferromagnetic"}, "notes_on_the_results": {"notes": ["In 10²¹ V/m², Vzz comes out as +36.9 (asymmetry 0.26) at U. That isn't given as a value, since the f shell may be partly filled, and this calculation can't be relied on for which of its orbitals are filled.", "Among the atoms of Ni, Vzz lies along 2 different directions.", "By Löwdin's projections, Ni's d orbitals hold 8.78 electrons, and dxy + dx²−y² − (dxz + dyz)/2 − dz² is +0.05, with z along the axis of Vzz. These counts move charge from anions to cations, so they compare only between sites with like neighbours, and to about 0.03 electron. A positive imbalance makes Vzz more positive, but uneven p orbitals, which aren't counted, often outweigh it.", "At Si and C, a coarser mesh of k-points may change the gradient by up to a quarter, or by 0.04 × 10²¹ V/m² where it is small.", "Where the asymmetry is near 1, Vzz's sign and axis say little.", "The remaining notes are on the crystal's structure and ground state.", "The ground state's moments on uranium are the spins alone, without the orbital moments that spin–orbit coupling brings. The real moments on uranium, and their order, may be quite different, and in many such metals they vanish."]}, "run_times": {"this_property": ["Our DFT code, r²SCAN single point with electric field gradients, 2 runs (20 atoms, spin-polarised): 59 s (336 k-points) and 1.9 min (720 k-points) on 16 vCPUs (AMD EPYC).", "Our DFT code, r²SCAN single point (20 atoms, 336 k-points, spin-polarised): 63 s on 16 vCPUs (AMD EPYC).", "Together these used 63 vCPU-minutes."]}}